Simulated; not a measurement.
{"formula": "GaSnO(BO3)", "space_group": "Pnma", "property": "large polarons", "method": {"name": "r²SCAN, by Fröhlich's model and Feynman's solution of it, from the band masses, the Born charges and the vibrations at Γ", "program": "dft", "known_error": "In our tests on six simple semiconductors and halides, the electrons' coupling lay within 20% of the value that follows from measurements in five (listed by Devreese, arXiv:cond-mat/0004497) and was half of it in CuCl (whose measured phonon we took from memory), and holes, edges of d or f bands and compounds of Pb, Bi or Po weren't tested."}, "notes": ["Spin–orbit coupling is left out. Where an edge is made of the levels of Sn, other than s levels, it can change that carrier's mass severalfold, and the other values change with the mass.", "Masses are in electron masses, at the polar phonons' energy from each band edge, and α is the Fröhlich coupling. The model leaves out short-range forces, which can trap a carrier whatever its α.", "Here k is in the reciprocal vectors of the cell that is given.", "The remaining notes are on the crystal's structure and ground state.", "The gap in r²SCAN is typically 20 to 30% too narrow, by our tests."], "caution": "Some of these results are doubtful; see the notes after them.", "structure": {"cell": {"a": 7.317, "b": 5.842, "c": 7.918}, "sites": [["Ga", "4a", 0, 0, 0], ["Sn", "4c", 0.0953, 0.25, 0.3589], ["B", "4c", 0.278, 0.25, 0.7699], ["O", "4c", 0.1655, 0.25, 0.908], ["O", "4c", 0.4018, 0.25, 0.3738], ["O", "8d", 0.1637, 0.5456, 0.2001]], "relaxed_in": "r²SCAN", "starting_structure": "a guess, made by putting other elements into another crystal's structure, and relaxing or resizing it with learned potentials"}, "values": {"electron_frohlich_coupling": null, "electron_polaron_binding_meV": null, "electron_polaron_mass_m_e": null, "hole_frohlich_coupling": 3.56, "hole_polaron_binding_meV": 226, "hole_polaron_mass_m_e": 4.5, "mean_longitudinal_polar_phonon_meV": 60}, "ground_state": {"method": "r²SCAN", "program": "dft", "energy_above_hull_meV_per_atom": 0, "magnetic_order": "none"}, "notes_on_the_results": {"notes": ["ε∞ is 4.12 and ε₀ is 12.3, and 1/ε∞ − 1/ε₀, as a mean over directions, is 0.160. The longitudinal polar modes that screen most lie between 20 and 164 meV. One mean stands for them only roughly.", "Electrons, at a point near k = (0, 0.2, 0.25): the conductivity mass is 0.93, and α uses ⟨√m⟩² = 1.2. Summed over the polar modes, α is 2.86, and with a mean phonon of 59 meV the length √(ħ/2mω) is 7.4 Å. The polaron is bound by 176 meV, and its mass is 2.1. With the band's anisotropy, the coupling is taken to add to the polaron's mass as α = 3.68 would in a round band. By direction and band, the masses run from about 0.43 to 4.7 or more, so one mass stands for them only roughly. None of these numbers for the electrons counts as a value, since in r²SCAN another valley at a point near k = (0.43, 0.23, 0.45), or a flat stretch of the band, lies within 0.05 eV of their edge, and the model leaves that out.", "Holes, at Γ: the conductivity mass is 1.8, and α uses ⟨√m⟩² = 2.0. Summed over the polar modes, α is 3.56, and with a mean phonon of 60 meV the length √(ħ/2mω) is 5.7 Å. The polaron is bound by 226 meV, and its mass is 4.5. With the band's anisotropy, the coupling is taken to add to the polaron's mass as α = 3.92 would in a round band. So heavy a carrier, with so short a length, may really be a small polaron, which this model doesn't describe."]}, "run_times": {"this_property": ["r²SCAN DFPT Γ-point phonons, permittivity and Born charges with their ground state (28 atoms, 36 k-points, further k-points of its own for the field's response): 55 s on 16 vCPUs (AMD EPYC).", "r²SCAN single point with band energies, 2 runs (28 atoms, 36 k-points): 11 s (bands at 56 k-points) and 24 s (bands at 203 k-points) on 16 vCPUs (AMD EPYC).", "r²SCAN single point with band energies, 2 runs (28 atoms, 36 k-points, bands at 15 k-points): 17 to 28 s each on 4 vCPUs.", "Together these used 27 vCPU-minutes."]}}